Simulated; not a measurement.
{"formula": "Pt9Zn2Sn", "space_group": "P4/mmm", "property": "relaxed structure and formation energy", "method": {"name": "r²SCAN", "program": "our DFT code", "known_error": "On alloys and other crystals with few anions or none in our tests, it missed measured formation enthalpies by 0.05 eV per atom and volumes by 1.5% on average. Its competing phases and elements may have used any of our builds. Put on one zero, their energies agreed within 0.13 meV per atom in nine of ten, but about one magnetic run in fifty ended in another state."}, "notes": ["A learned potential took the relaxation's first steps, and DFT finished it. No distortion of lower symmetry was looked for, except any that an order of spins or orbitals brings, so the crystal may be unstable against one.", "The values with spin–orbit coupling rest on a further run, with no atom moved. All the others leave it out. In our tests on six compounds, our DFT code and VASP differed by 0.01 eV per atom on average in the coupling's effect on the formation energy.", "The hull is built from a list of measured and predicted phases of these elements, in the same method. Most of those were relaxed by a learned potential and then loosely by DFT, which in a few left the potential's cell as it was.", "In our tests the cohesive energies of 22 transition metals missed by 0.4 eV per atom on average, and a compound carries its elements' errors in proportion.", "The states at the Fermi level are averaged over about 0.1 eV.", "A label such as Pt1 counts that element's sites, in the structure's order.", "The formation energy is relative to fcc Pt, hcp Zn and grey Sn.", "Our list of phases has no other structure of this formula, so none was compared.", "r²SCAN puts grey tin, the reference for Sn, about 0.1 eV per atom too far below white tin, the metal (against the real difference in Mehl et al., arXiv:2010.07168). So a metal's formation energy can be about 0.1 eV too high for each Sn atom, as our fit to measured intermetallics also finds, with a wide scatter. That changes its energy above the hull only where elemental Sn is a competing phase."], "structure": {"cell": {"a": 3.936, "c": 11.837}, "sites": [["Pt", "1a", 0, 0, 0], ["Pt", "2e", 0, 0.5, 0.5], ["Pt", "2g", 0, 0, 0.3374], ["Pt", "4i", 0, 0.5, 0.1754], ["Zn", "2h", 0.5, 0.5, 0.3389], ["Sn", "1c", 0.5, 0.5, 0]], "relaxed_in": "r²SCAN", "before_relaxation": {"source": "a calculated one from the Alexandria database", "space_group": "P4/mmm", "cell": {"a": 3.972, "c": 11.941}, "sites": [["Pt", "1a", 0, 0, 0], ["Pt", "2e", 0, 0.5, 0.5], ["Pt", "2g", 0, 0, 0.3375], ["Pt", "4i", 0, 0.5, 0.1756], ["Zn", "2h", 0.5, 0.5, 0.3393], ["Sn", "1c", 0.5, 0.5, 0]]}}, "values": {"formation_energy_eV_per_atom": -0.371, "energy_above_hull_meV_per_atom": 6, "cohesive_energy_eV_per_atom": 5.15, "band_gap_eV": 0.0, "states_at_fermi_level_per_eV_per_atom": 0.73, "unenhanced_sommerfeld_coefficient_mJ_per_K2_per_mol_of_atoms": 1.73, "density_g_per_cm3": 18.15, "volume_Å3_per_atom": 15.28, "magnetic_order": "none", "formation_energy_with_spin_orbit_eV_per_atom": -0.34, "band_gap_with_spin_orbit_eV": 0.0, "states_at_fermi_level_with_spin_orbit_per_eV_per_atom": 0.76, "dimensions_of_bonding": 3, "is_polar": false, "nearest_neighbours_Å": {"Pt–Zn": 2.74, "Pt–Pt": 2.75, "Pt–Sn": 2.78}, "neighbours": {"Pt1": "4 Sn at 2.78 Å and 8 Pt at 2.86 Å [cuboctahedron]", "Pt2": "4 Zn at 2.74 Å and 8 Pt (4 at 2.75 and 4 at 2.78 Å) [cuboctahedron]", "Pt3": "8 Pt at 2.75 Å and 4 Zn at 2.78 Å [cuboctahedron]", "Pt4": "8 Pt (2 at 2.75, 4 at 2.78 and 2 at 2.86 Å), 2 Zn at 2.76 Å and 2 Sn at 2.86 Å [cuboctahedron]", "Zn": "12 Pt (4 at 2.74, 4 at 2.76 and 4 at 2.78 Å) [cuboctahedron]", "Sn": "12 Pt (4 at 2.78 and 8 at 2.86 Å) [cuboctahedron]"}, "shortest_distances_of_other_pairs_Å": {"Zn–Zn": 3.81, "Sn–Sn": 3.94}, "lowest_mixture_of_other_formulas": [{"formula": "Pt3Zn", "space_group": "Pm-3m", "share_of_atoms": 0.5, "formation_energy_eV_per_atom": -0.364, "structure_is_from": "the Materials Project"}, {"formula": "Pt9ZnSn2", "space_group": "P4/mmm", "share_of_atoms": 0.5, "formation_energy_eV_per_atom": -0.39, "structure_is_from": "Alexandria"}], "energy_above_that_mixture_meV_per_atom": 6}, "notes_on_the_results": {"notes": ["The relaxed crystal is itself among the listed phases, one from Alexandria.", "No lower state came from starting with parallel spins."]}, "run_times": {"relaxation_and_ground_state": ["The learned potential PET-MAD, first guess at the structure, which DFT may not use (12 atoms): 14 s on 4 vCPUs (AMD EPYC).", "Our DFT code, r²SCAN single point, 5 runs (12 atoms): from 12 s (50 k-points, spin-polarised) to 24 s (486 k-points) on 4 vCPUs (AMD EPYC), summing to 87 s.", "Our DFT code, r²SCAN relaxation (12 atoms, 196 k-points, 5 steps): 8 s on 16 vCPUs (AMD EPYC).", "Our DFT code, r²SCAN single point with band energies (12 atoms, 256 k-points, bands at 126 k-points): 13 s on 16 vCPUs (AMD EPYC).", "Our DFT code, r²SCAN single point with density of states (12 atoms, 128 k-points, 1,024-point k-mesh for the density of states): 10 s on 16 vCPUs (AMD EPYC).", "Our DFT code, r²SCAN+SOC single point with density of states (12 atoms, 128 k-points, 1,024-point k-mesh for the density of states): 30 s on 16 vCPUs (AMD EPYC).", "Together these used 23 vCPU-minutes."]}}